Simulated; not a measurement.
{"formula": "Sc5RhPt2", "space_group": "Pbam", "property": "Bader charges", "method": {"name": "r²SCAN, with Bader's analysis of the density", "program": "our DFT code", "known_error": "In our tests on over 100 crystals, our DFT code's and VASP's mean charges of an element differed by 0.01 e in the median, and by about 0.3 e at most, in perchlorates, where our DFT code's match a calculation with all the electrons."}, "notes": ["A Bader charge is not an oxidation state: in a salt it's usually smaller, and in an alloy it also counts how the atoms share the space.", "Our own script averages the atoms' charges, and gives any maximum of the density on a bond between two like atoms of a non-metal or metalloid to those atoms.", "Electrons between the atoms, as in an electride, count as an atom's unless the density has a maximum there.", "The values leave out spin–orbit coupling."], "values": {"mean_charges_e": {"Sc": 1.51, "Rh": -2.63, "Pt": -2.45}, "mean_basin_volumes_Å3": {"Sc": 11.6, "Rh": 32.5, "Pt": 32.3}}, "structure": {"cell": {"a": 6.359, "b": 10.868, "c": 4.495}, "sites": [["Sc", "2a", 0, 0, 0], ["Sc", "4g", 0.1515, 0.2854, 0], ["Sc", "4h", 0.18, 0.5969, 0.5], ["Rh", "2c", 0, 0.5, 0], ["Pt", "4h", 0.0811, 0.8464, 0.5]], "relaxed_in": "r²SCAN", "starting_structure": "a calculated one from the Alexandria database"}, "ground_state": {"method": "r²SCAN", "program": "our DFT code", "energy_above_hull_meV_per_atom": 73, "magnetic_order": "none"}, "run_times": {"this_property": ["Our DFT code, r²SCAN single point with Bader charges (16 atoms, 288 k-points): 34 s on 16 vCPUs (Intel Xeon)."]}}